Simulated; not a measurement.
{"material": "VB₂ on GaN(10-10)", "family": "contacts to nitride semiconductors", "design": {"semiconductor": "GaN", "face": "(10-10)", "contact": "VB2"}, "name": "VB₂ on GaN(10-10)", "semiconductor": "GaN", "semiconductor_face": "(10-10)", "contact": "VB2", "contact_structure": "relaxed from COD 2107290", "contact_space_group": "P6/mmm", "spin": "none, so any magnetic order is left out", "terminating_element": null, "segregated_element": null, "method": "Periodic cells of alternating semiconductor and contact, each with two interfaces and its own orientation of the contact, which takes the strain. The learned potential PET-MAD chose each cell's endings and arrangement. Our DFT code then relaxed all but the semiconductor's middle in r²SCAN (PAW, 480 eV). A barrier joins r²SCAN's Fermi level to the bulk's HSE06 band edges through the electrostatic potential in that middle, with spin–orbit coupling in the valence edge. It and the interface energy are means of the cell's two interfaces. The interface energy is against the bulk semiconductor and the strained contact, whose strain energy is the learned potential's, at the chemical potentials given, which are in the middle of any range that is left free, and against the pure element for any added atoms. That with no reservoir has each cell at the potentials that favour it least, of those that the two crystals allow. A relaxation has settled once its forces are under 0.12 eV/Å and the next step promises under 0.03 eV, or once they are under 0.35 eV/Å and two steps have gained under 0.03 eV.", "check_against_measurements": {"summary": "This method failed its comparison with measurements on such contacts. Against published electron barriers of 13 contacts on GaN and AlN, it was 1.16 eV off (root mean square), though studies of n-type and p-type layers differ by more than that among themselves. Within one study, the difference between two contacts was 1.00 eV off, which is worse than the 0.42 eV of predicting none. AlGaN₂, BN, most compounds and interface energies are unchecked. That comparison came before the search was made to favour stoichiometric faces, and a rerun of most of its cases was still worse than predicting none. The calculated gaps of GaN and AlN are 3.15 and 5.61 eV, against a measured 3.43 (Liu et al., MRS Proceedings) and 6.02 (Physical Review B 82, 075208, 2010). So these values are this method's, and aren't known to be a real contact's.", "properties": {}}, "notes": ["every interface is clean and at 0 K; the search lets the outer 3 to 4 Å of each crystal mix, which for a reactive metal can take up most or all of the contact, as that may be only 11 Å thick", "the search is short and can miss the lowest arrangement, and the barriers have no image lowering or band bending", "the k-mesh is shifted to leave out the zone's centre, so states at a band's very edge aren't sampled; a negative barrier means that the Fermi level lies in the band, and its size is rough", "VASP supplied the band edges' small steps from the k-mesh to the true extrema, and the spin–orbit shift", "in choosing the cells, any more or less N than a stoichiometric face has was priced at whichever end of the semiconductor's range of chemical potentials favours it least"], "caution": "Some of these results are doubtful; see the notes after them.", "electron_barrier_eV": 0.43, "hole_barrier_eV": 2.72, "hse06_band_gap_eV": 3.15, "interface_energy_J_per_m2": 2.06, "interface_energy_with_no_reservoir_J_per_m2": 2.62, "values_are": "means over the cells", "cells_without_a_result": 0, "barrier_standard_error_eV": 0.26, "barrier_standard_error_is": "from these cells' scatter", "chemical_potentials_against_the_elements_eV": {"Ga": -0.65, "N": -0.65, "V": -1.16, "B": -0.58}, "cells": [{"contact_face": "(11-20)", "contact_strains_percent": [5.9, 0.4], "area_angstrom2": 33.1, "formula": "B36Ga28N28V18", "electron_barrier_eV": 0.17, "hole_barrier_eV": 2.98, "interface_energy_J_per_m2": 2.24, "k_mesh": [6, 6, 1], "largest_force_eV_per_angstrom": 0.111, "relaxation_settled": true, "thickest_mixed_layer_angstrom": 0.0, "contact_atoms": 54, "contact_atoms_over_3.6_angstrom_from_the_semiconductors": 34, "structure_from_the_learned_potential": {"lattice_angstrom": [[3.188, 5.194, 0.0], [-3.188, 5.194, 0.0], [-0.002, 2.616, 33.227]], "species": ["B", "B", "B", "V", "B", "V", "V", "V", "B", "B", "B", "B", "B", "B", "V", "V", "B", "B", "N", "N", "Ga", "Ga", "Ga", "Ga", "N", "N", "N", "N", "Ga", "Ga", "Ga", "N", "Ga", "N", "Ga", "N", "Ga", "N", "Ga", "N", "Ga", "N", "Ga", "N", "Ga", "N", "Ga", "N", "Ga", "N", "Ga", "N", "Ga", "N", "Ga", "N", "Ga", "N", "Ga", "N", "Ga", "N", "Ga", "Ga", "N", "N", "N", "N", "Ga", "Ga", "Ga", "Ga", "N", "N", "B", "B", "V", "V", "B", "B", "B", "B", "B", "B", "V", "V", "V", "V", "B", "B", "B", "B", "B", "B", "B", "B", "V", "V", "B", "B", "B", "B", "V", "V", "B", "B", "B", "B", "V", "V"], "cartesian_positions_angstrom": [[-0.004, 8.566, -13.672], [-0.004, 3.372, -13.672], [-0.005, 10.294, -13.642], [1.589, 6.824, -13.648], [-0.006, 5.1, -13.642], [-1.6, 6.824, -13.648], [-1.6, 4.219, -12.223], [1.588, 4.219, -12.223], [-0.005, 2.5, -12.198], [-0.005, 7.694, -12.198], [-0.006, 5.959, -12.142], [-0.005, 0.765, -12.142], [-0.01, 8.604, -10.799], [-0.006, 3.41, -10.799], [1.59, 6.795, -10.789], [-1.599, 6.796, -10.788], [-0.002, 5.08, -10.583], [-0.002, 10.274, -10.583], [-0.007, 5.848, -9.328], [-0.004, 0.654, -9.328], [-0.004, 2.585, -9.006], [0.007, 7.779, -9.007], [-0.001, 5.199, -7.435], [-0.0, 10.393, -7.435], [0.0, 3.25, -7.272], [0.001, 8.444, -7.272], [1.594, 5.83, -6.502], [-1.595, 5.83, -6.501], [-1.594, 7.774, -6.378], [1.595, 7.774, -6.377], [1.594, 5.198, -4.602], [1.594, 3.244, -4.591], [-1.594, 5.199, -4.602], [-1.594, 3.245, -4.59], [0.0, 2.599, -3.682], [0.0, 0.642, -3.682], [0.0, 7.792, -3.682], [0.0, 5.836, -3.682], [0.0, 0.002, -1.841], [0.0, 8.433, -1.841], [0.0, 5.196, -1.841], [0.0, 3.239, -1.841], [1.594, 2.599, -0.92], [-1.594, 5.836, -0.92], [-1.594, 2.599, -0.92], [1.594, 5.836, -0.92], [-1.594, 5.196, 0.92], [-1.594, 3.239, 0.92], [1.594, 5.196, 0.92], [1.594, 3.239, 0.92], [0.0, 7.792, 1.841], [0.0, 5.836, 1.841], [0.0, 2.599, 1.841], [0.0, 0.642, 1.841], [0.0, 5.196, 3.682], [0.0, 3.239, 3.682], [0.0, 0.002, 3.682], [0.0, 8.433, 3.682], [-1.594, 2.604, 4.602], [1.594, 5.843, 4.59], [1.595, 2.603, 4.603], [-1.595, 5.843, 4.59], [1.595, 5.182, 6.377], [-1.593, 5.182, 6.379], [-1.593, 3.238, 6.502], [1.596, 3.238, 6.502], [0.001, 5.853, 7.272], [0.0, 0.659, 7.272], [0.002, 2.608, 7.435], [0.002, 7.802, 7.435], [-0.011, 10.387, 9.006], [0.002, 5.193, 9.006], [0.003, 3.263, 9.329], [0.006, 8.457, 9.329], [-0.003, 2.499, 10.585], [-0.002, 7.693, 10.585], [-1.6, 4.216, 10.79], [1.589, 4.216, 10.792], [-0.007, 0.828, 10.799], [-0.012, 6.022, 10.799], [-0.007, 3.379, 12.142], [-0.006, 8.573, 12.142], [-0.006, 5.114, 12.198], [-0.006, 10.308, 12.198], [1.586, 6.831, 12.224], [-1.602, 6.832, 12.224], [-1.602, 4.246, 13.649], [1.587, 4.246, 13.649], [-0.007, 7.715, 13.642], [-0.007, 2.521, 13.642], [-0.006, 0.793, 13.673], [-0.006, 5.987, 13.673], [-0.007, 5.112, 15.139], [-0.007, 10.306, 15.139], [-0.007, 3.389, 15.13], [-0.007, 8.583, 15.13], [1.588, 6.851, 15.13], [-1.601, 6.851, 15.13], [-0.007, 2.518, 16.614], [-0.007, 7.712, 16.614], [-0.007, 0.793, 16.614], [-0.007, 5.987, 16.614], [1.588, 4.249, 16.614], [-1.601, 4.249, 16.614], [-0.007, 10.307, 18.088], [-0.007, 5.113, 18.088], [-0.007, 8.584, 18.097], [-0.007, 3.39, 18.097], [-1.601, 6.852, 18.098], [1.587, 6.852, 18.098]]}, "structure_relaxed_in_r2scan": {"lattice_angstrom": [[3.188, 5.194, 0.0], [-3.188, 5.194, 0.0], [-0.002, 2.616, 33.208]], "species": ["B", "B", "B", "V", "B", "V", "V", "V", "B", "B", "B", "B", "B", "B", "V", "V", "B", "B", "N", "N", "Ga", "Ga", "Ga", "Ga", "N", "N", "N", "N", "Ga", "Ga", "Ga", "N", "Ga", "N", "Ga", "N", "Ga", "N", "Ga", "N", "Ga", "N", "Ga", "N", "Ga", "N", "Ga", "N", "Ga", "N", "Ga", "N", "Ga", "N", "Ga", "N", "Ga", "N", "Ga", "N", "Ga", "N", "Ga", "Ga", "N", "N", "N", "N", "Ga", "Ga", "Ga", "Ga", "N", "N", "B", "B", "V", "V", "B", "B", "B", "B", "B", "B", "V", "V", "V", "V", "B", "B", "B", "B", "B", "B", "B", "B", "V", "V", "B", "B", "B", "B", "V", "V", "B", "B", "B", "B", "V", "V"], "cartesian_positions_angstrom": [[-0.004, 8.559, -13.662], [-0.004, 3.365, -13.662], [-0.004, 10.292, -13.636], [1.59, 6.818, -13.629], [-0.004, 5.098, -13.636], [-1.598, 6.818, -13.629], [-1.598, 4.205, -12.229], [1.59, 4.205, -12.229], [-0.004, 2.494, -12.186], [-0.004, 7.688, -12.186], [-0.003, 5.949, -12.128], [-0.004, 0.755, -12.128], [-0.006, 8.603, -10.806], [-0.003, 3.409, -10.806], [1.591, 6.805, -10.767], [-1.598, 6.806, -10.766], [-0.004, 5.068, -10.574], [-0.003, 10.262, -10.574], [-0.003, 5.84, -9.324], [-0.002, 0.646, -9.324], [-0.004, 2.599, -9.003], [0.002, 7.793, -9.003], [-0.001, 5.206, -7.459], [-0.001, 10.4, -7.459], [-0.001, 3.264, -7.244], [-0.001, 8.458, -7.244], [1.593, 5.842, -6.491], [-1.595, 5.842, -6.49], [-1.595, 7.789, -6.387], [1.593, 7.789, -6.386], [1.594, 5.2, -4.627], [1.594, 3.246, -4.569], [-1.594, 5.201, -4.626], [-1.594, 3.246, -4.569], [0.0, 2.599, -3.682], [0.0, 0.642, -3.682], [0.0, 7.792, -3.682], [0.0, 5.836, -3.682], [0.0, 0.002, -1.841], [0.0, 8.433, -1.841], [0.0, 5.196, -1.841], [0.0, 3.239, -1.841], [1.594, 2.599, -0.92], [-1.594, 5.836, -0.92], [-1.594, 2.599, -0.92], [1.594, 5.836, -0.92], [-1.594, 5.196, 0.92], [-1.594, 3.239, 0.92], [1.594, 5.196, 0.92], [1.594, 3.239, 0.92], [0.0, 7.792, 1.841], [0.0, 5.836, 1.841], [0.0, 2.599, 1.841], [0.0, 0.642, 1.841], [0.0, 5.196, 3.682], [0.0, 3.239, 3.682], [0.0, 0.002, 3.682], [0.0, 8.433, 3.682], [-1.594, 2.605, 4.628], [1.594, 5.844, 4.57], [1.594, 2.605, 4.628], [-1.594, 5.844, 4.57], [1.593, 5.197, 6.388], [-1.595, 5.197, 6.389], [-1.595, 3.249, 6.492], [1.594, 3.249, 6.492], [-0.001, 5.868, 7.246], [-0.001, 0.674, 7.246], [-0.0, 2.616, 7.463], [-0.0, 7.81, 7.463], [-0.008, 10.401, 9.007], [-0.0, 5.207, 9.007], [-0.002, 3.255, 9.327], [-0.001, 8.449, 9.327], [-0.004, 2.486, 10.578], [-0.004, 7.68, 10.578], [-1.599, 4.224, 10.772], [1.589, 4.224, 10.773], [-0.004, 0.827, 10.809], [-0.007, 6.021, 10.81], [-0.005, 3.368, 12.133], [-0.005, 8.562, 12.133], [-0.005, 5.107, 12.192], [-0.005, 10.301, 12.192], [1.589, 6.818, 12.234], [-1.6, 6.818, 12.234], [-1.6, 4.238, 13.635], [1.589, 4.238, 13.636], [-0.005, 7.712, 13.642], [-0.006, 2.519, 13.642], [-0.006, 0.785, 13.668], [-0.005, 5.979, 13.668], [-0.006, 5.105, 15.135], [-0.006, 10.299, 15.135], [-0.006, 3.38, 15.126], [-0.006, 8.574, 15.126], [1.589, 6.844, 15.115], [-1.6, 6.844, 15.115], [-0.006, 2.51, 16.607], [-0.006, 7.703, 16.607], [-0.006, 0.788, 16.607], [-0.006, 5.982, 16.607], [1.588, 4.246, 16.607], [-1.6, 4.246, 16.607], [-0.006, 10.3, 18.079], [-0.006, 5.106, 18.079], [-0.006, 8.576, 18.088], [-0.006, 3.382, 18.088], [-1.6, 6.846, 18.099], [1.588, 6.846, 18.099]]}}, {"contact_face": "(0001)", "contact_strains_percent": [6.8, 0.4], "area_angstrom2": 33.1, "formula": "B32Ga28N28V20", "electron_barrier_eV": 0.68, "hole_barrier_eV": 2.47, "interface_energy_J_per_m2": 1.88, "k_mesh": [6, 6, 1], "largest_force_eV_per_angstrom": 0.075, "relaxation_settled": true, "thickest_mixed_layer_angstrom": 0.0, "contact_atoms": 52, "contact_atoms_over_3.6_angstrom_from_the_semiconductors": 28, "structure_from_the_learned_potential": {"lattice_angstrom": [[3.188, 5.194, 0.0], [-3.188, 5.194, 0.0], [-0.001, 2.611, 33.324]], "species": ["V", "V", "V", "V", "B", "B", "B", "B", "B", "B", "B", "B", "V", "V", "V", "V", "N", "N", "Ga", "Ga", "Ga", "Ga", "N", "N", "N", "N", "Ga", "Ga", "Ga", "N", "Ga", "N", "Ga", "N", "Ga", "N", "Ga", "N", "Ga", "N", "Ga", "N", "Ga", "N", "Ga", "N", "Ga", "N", "Ga", "N", "Ga", "N", "Ga", "N", "Ga", "N", "Ga", "N", "Ga", "N", "Ga", "Ga", "N", "N", "N", "N", "Ga", "Ga", "Ga", "Ga", "N", "N", "V", "V", "V", "V", "B", "B", "B", "B", "B", "B", "B", "B", "V", "V", "V", "V", "B", "B", "B", "B", "B", "B", "B", "B", "V", "V", "V", "V", "B", "B", "B", "B", "B", "B", "B", "B"], "cartesian_positions_angstrom": [[0.0, 9.449, -13.678], [0.0, 4.255, -13.678], [-1.595, 6.865, -13.671], [1.594, 6.865, -13.671], [-0.001, 0.811, -12.215], [-0.001, 6.005, -12.215], [-1.595, 5.123, -12.165], [1.593, 5.123, -12.165], [-0.002, 2.54, -12.14], [-0.002, 7.734, -12.14], [-1.596, 3.378, -12.091], [1.593, 3.378, -12.091], [-0.0, 9.594, -10.787], [-0.0, 4.4, -10.786], [-1.596, 6.74, -10.728], [1.593, 6.74, -10.727], [-0.003, 5.848, -9.372], [-0.003, 0.654, -9.372], [0.001, 7.822, -9.021], [0.001, 2.628, -9.02], [-0.0, 5.217, -7.448], [-0.0, 10.411, -7.448], [0.0, 8.45, -7.25], [0.0, 3.256, -7.25], [-1.594, 5.835, -6.501], [1.594, 5.835, -6.501], [-1.594, 7.782, -6.377], [1.595, 7.782, -6.377], [1.594, 5.199, -4.61], [1.594, 3.245, -4.58], [-1.594, 5.199, -4.61], [-1.594, 3.245, -4.58], [0.0, 2.599, -3.682], [0.0, 0.642, -3.682], [0.0, 7.792, -3.682], [0.0, 5.836, -3.682], [0.0, 0.002, -1.841], [0.0, 8.433, -1.841], [0.0, 5.196, -1.841], [0.0, 3.239, -1.841], [1.594, 2.599, -0.92], [-1.594, 5.836, -0.92], [-1.594, 2.599, -0.92], [1.594, 5.836, -0.92], [-1.594, 5.196, 0.92], [-1.594, 3.239, 0.92], [1.594, 5.196, 0.92], [1.594, 3.239, 0.92], [0.0, 7.792, 1.841], [0.0, 5.836, 1.841], [0.0, 2.599, 1.841], [0.0, 0.642, 1.841], [0.0, 5.196, 3.682], [0.0, 3.239, 3.682], [0.0, 0.002, 3.682], [0.0, 8.433, 3.682], [-1.594, 2.604, 4.611], [1.594, 5.843, 4.58], [1.595, 2.604, 4.611], [-1.594, 5.843, 4.58], [1.595, 5.19, 6.378], [-1.593, 5.19, 6.378], [1.595, 3.243, 6.501], [-1.593, 3.243, 6.501], [0.0, 0.666, 7.252], [0.0, 5.86, 7.252], [0.002, 7.822, 7.449], [0.002, 2.628, 7.449], [-0.001, 10.428, 9.02], [-0.001, 5.233, 9.02], [0.003, 8.457, 9.372], [0.003, 3.262, 9.372], [-1.595, 4.152, 10.726], [1.594, 4.152, 10.726], [0.0, 1.814, 10.786], [0.001, 7.008, 10.786], [-1.594, 5.986, 12.09], [1.594, 5.986, 12.09], [0.0, 5.148, 12.137], [0.0, 10.342, 12.137], [-1.594, 7.731, 12.164], [1.594, 7.731, 12.164], [-0.0, 3.419, 12.214], [-0.0, 8.613, 12.214], [-1.594, 4.281, 13.671], [1.594, 4.281, 13.671], [0.0, 1.668, 13.679], [0.0, 6.862, 13.679], [-1.595, 6.002, 15.158], [-0.001, 3.403, 15.163], [-0.001, 8.597, 15.163], [1.593, 6.002, 15.158], [-1.595, 7.74, 15.158], [-0.001, 5.145, 15.163], [-0.001, 10.338, 15.163], [1.593, 7.74, 15.158], [-0.001, 1.678, 16.662], [-1.595, 4.275, 16.662], [1.593, 4.275, 16.662], [-0.001, 6.872, 16.663], [-1.595, 6.003, 18.165], [-0.001, 3.404, 18.16], [-0.001, 8.598, 18.16], [1.593, 6.003, 18.165], [-1.595, 7.742, 18.166], [-0.001, 5.146, 18.162], [-0.001, 10.34, 18.162], [1.593, 7.742, 18.166]]}, "structure_relaxed_in_r2scan": {"lattice_angstrom": [[3.188, 5.194, 0.0], [-3.188, 5.194, 0.0], [0.0, 2.611, 33.235]], "species": ["V", "V", "V", "V", "B", "B", "B", "B", "B", "B", "B", "B", "V", "V", "V", "V", "N", "N", "Ga", "Ga", "Ga", "Ga", "N", "N", "N", "N", "Ga", "Ga", "Ga", "N", "Ga", "N", "Ga", "N", "Ga", "N", "Ga", "N", "Ga", "N", "Ga", "N", "Ga", "N", "Ga", "N", "Ga", "N", "Ga", "N", "Ga", "N", "Ga", "N", "Ga", "N", "Ga", "N", "Ga", "N", "Ga", "Ga", "N", "N", "N", "N", "Ga", "Ga", "Ga", "Ga", "N", "N", "V", "V", "V", "V", "B", "B", "B", "B", "B", "B", "B", "B", "V", "V", "V", "V", "B", "B", "B", "B", "B", "B", "B", "B", "V", "V", "V", "V", "B", "B", "B", "B", "B", "B", "B", "B"], "cartesian_positions_angstrom": [[-0.0, 9.449, -13.657], [-0.0, 4.255, -13.657], [-1.595, 6.856, -13.654], [1.594, 6.856, -13.654], [-0.0, 0.802, -12.208], [-0.0, 5.995, -12.208], [-1.595, 5.106, -12.157], [1.594, 5.106, -12.157], [-0.0, 2.527, -12.126], [-0.0, 7.721, -12.126], [-1.595, 3.363, -12.072], [1.594, 3.363, -12.072], [-0.0, 9.581, -10.793], [-0.0, 4.387, -10.793], [-1.595, 6.693, -10.711], [1.594, 6.693, -10.711], [-0.0, 5.821, -9.369], [-0.0, 0.627, -9.369], [-0.0, 7.822, -9.028], [-0.0, 2.628, -9.028], [-0.0, 5.221, -7.458], [-0.0, 10.414, -7.459], [-0.0, 8.46, -7.241], [-0.0, 3.266, -7.241], [-1.594, 5.844, -6.493], [1.594, 5.844, -6.493], [-1.594, 7.794, -6.381], [1.594, 7.794, -6.381], [1.594, 5.2, -4.623], [1.594, 3.247, -4.569], [-1.594, 5.2, -4.623], [-1.594, 3.247, -4.569], [0.0, 2.599, -3.682], [0.0, 0.642, -3.682], [0.0, 7.792, -3.682], [0.0, 5.836, -3.682], [0.0, 0.002, -1.841], [0.0, 8.433, -1.841], [0.0, 5.196, -1.841], [0.0, 3.239, -1.841], [1.594, 2.599, -0.92], [-1.594, 5.836, -0.92], [-1.594, 2.599, -0.92], [1.594, 5.836, -0.92], [-1.594, 5.196, 0.92], [-1.594, 3.239, 0.92], [1.594, 5.196, 0.92], [1.594, 3.239, 0.92], [0.0, 7.792, 1.841], [0.0, 5.836, 1.841], [0.0, 2.599, 1.841], [0.0, 0.642, 1.841], [0.0, 5.196, 3.682], [0.0, 3.239, 3.682], [0.0, 0.002, 3.682], [0.0, 8.433, 3.682], [-1.594, 2.605, 4.625], [1.594, 5.845, 4.57], [1.594, 2.605, 4.625], [-1.594, 5.845, 4.57], [1.594, 5.203, 6.384], [-1.594, 5.203, 6.384], [1.594, 3.253, 6.495], [-1.594, 3.253, 6.495], [-0.0, 0.676, 7.246], [-0.0, 5.87, 7.247], [-0.0, 7.825, 7.463], [-0.0, 2.631, 7.463], [-0.0, 10.429, 9.034], [-0.0, 5.235, 9.034], [-0.0, 8.427, 9.375], [-0.0, 3.233, 9.375], [-1.595, 4.108, 10.719], [1.594, 4.108, 10.719], [-0.0, 1.801, 10.801], [-0.0, 6.995, 10.801], [-1.594, 5.972, 12.081], [1.594, 5.972, 12.081], [-0.0, 5.136, 12.135], [-0.0, 10.329, 12.135], [-1.595, 7.715, 12.166], [1.594, 7.715, 12.166], [-0.0, 3.41, 12.216], [-0.0, 8.604, 12.216], [-1.595, 4.271, 13.664], [1.594, 4.271, 13.664], [-0.0, 1.671, 13.668], [-0.0, 6.865, 13.668], [-1.595, 5.998, 15.133], [-0.0, 3.396, 15.136], [-0.0, 8.59, 15.136], [1.594, 5.998, 15.133], [-1.595, 7.736, 15.137], [-0.0, 5.138, 15.133], [-0.0, 10.332, 15.133], [1.594, 7.736, 15.137], [-0.0, 1.669, 16.624], [-1.595, 4.273, 16.624], [1.594, 4.273, 16.624], [-0.0, 6.863, 16.624], [-1.595, 5.999, 18.114], [-0.0, 3.397, 18.111], [-0.0, 8.591, 18.111], [1.594, 5.999, 18.114], [-1.595, 7.737, 18.11], [-0.0, 5.138, 18.114], [-0.0, 10.332, 18.114], [1.594, 7.737, 18.11]]}}], "notes_on_the_results": {"notes": ["at electron barriers under 0.29 eV the Fermi level is inside r²SCAN's own conduction band, whose electrons may hold the barrier up", "the search could add or remove atoms at the chemical potentials given, as if from a reservoir, and the interface energy includes what that gained; had the two crystals been their only source, with pure elements left over, the same cells would give 2.62 J/m², or less if those elements reacted in turn"]}, "run_times": ["structure search with the learned potential PET-MAD, 4 runs (108 to 122 atoms): 717 to 776 s each on 16 vCPUs (AMD EPYC).", "r²SCAN relaxation in our DFT code, 2 runs (108 to 110 atoms): 140 to 154 s each on 16 vCPUs (AMD EPYC).", "r²SCAN single point in our DFT code (110 atoms): 370 s on 16 vCPUs (AMD EPYC).", "r²SCAN single point in our DFT code (108 atoms): 116 s on 16 vCPUs (AMD EPYC)."]}